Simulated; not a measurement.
{"fragment": "C2", "formula": "C2", "face": "γ-TiAl(110)", "about": "Part of a network of reactions for the thermal atomic layer deposition of TiAl on itself. The slab was cut from the crystal at rev-vdW-DF2's lattice (a = 2.808, c = 4.064 Å), and is 8.4 Å thick, with its lowest 57% of atoms held and Al outermost. Its indices are those of the usual four-atom cell, whose a is √2 times that one. In rev-vdW-DF2 it had the lowest surface energy, by only 1 to 3%, of 8 endings of 5 low-index faces that aren't polar, each in its smallest cell, at chemical potentials midway between those of the film's equilibria with its two neighbouring solids. In rev-vdW-DF2's tests of this slab with Cl, CO and an adatom, a finer k-mesh than the energies' moved an energy of adsorption by up to 0.02 eV (1.3%), a wider cell (where the site was the same) by 0.02 eV (1.4%), and more held layers by 0.09 eV (6.0%), where the percentages are of those energies' mean size. The film is taken to be this form of the crystal, though it may grow in another, or be amorphous. The clean slab has no moment in rev-vdW-DF2, but r²SCAN+rVV10 has a magnetic state that is 5 meV an atom lower, which isn't used.", "method": "Plane-wave PAW DFT. rev-vdW-DF2 made the structures and vibrations, from starts that learned potentials proposed, and r²SCAN+rVV10, optB88-vdW and RPBE are single points on those structures. optB88-vdW is close kin to rev-vdW-DF2, so their agreement shows little, and RPBE has no dispersion, so it binds large fragments too weakly. A star marks what is adsorbed. Each fragment is alone in its cell on a clean face, where a film that grows is crowded and rough. Energies are electronic, with no zero-point energy unless they say so. The slab is Al48Ti36, with its lowest 48 atoms held, in a cell of 1.37 nm² by 22.5 Å, with a dipole correction. Its k-mesh is 2×2 shifted for structures and 3×3 for energies, which are extrapolated from a Gaussian smearing of 0.2 eV. Each energy had a search for lower electronic states. rev-vdW-DF2's also tested for a magnet, and the other methods have spin only where it found one. Free molecules and solids were relaxed in rev-vdW-DF2 too, in cells and meshes of their own, and each method has one cutoff for them and the slab. Atoms count as bonded within 1.22 times the sum of their covalent radii plus 0.1 Å, and hollows of different stacking aren't told apart. Wavenumbers are with the slab held still, so by the reduced mass the stretch of a bond to one of its atoms is too low, by up to about half where that atom is much the lighter.", "search": "The learned potential PET-MAD relaxed 40 starts, which were made by docking it at random sites. It then tried 16 changes to the lowest. Another learned potential relaxed 48 more starts. DFT relaxed 2 of the proposed structures.", "known_errors": ["Against 9 binding energies of H, O and small molecules on Ru, Rh and Ir, derived from measurements, the mean absolute error was 0.33 eV (29% of the mean size) in rev-vdW-DF2, 0.49 (43%) in r²SCAN+rVV10, 0.33 (29%) in optB88-vdW and 0.29 (25%) in RPBE. In rev-vdW-DF2, all of them were too strong. RPBE's error is mostly that of NH₃ and two alkanes, which it binds too weakly or not at all. In rev-vdW-DF2, 7 differences between them of over 0.2 eV (0.61 on average) were 25% off, and 100% had the right sign. So rev-vdW-DF2 missed our pass mark (0.2 eV and 25%, with differences under 50% off and 85% right in sign). Trends between faces are barely tested. No measured case had a halogen, a precursor or a large ligand, or was on Mo or a compound.", "No measured case had B, Si, P, a bare cluster or a C–C scission, and the error in an energy of formation grows with each atom.", "A random 75 early fragments were searched again, about three times as hard and from another seed. In rev-vdW-DF2 that found a state over 0.1 eV lower (3% of a mean formation energy) in 6 of them, by at most 0.8 eV. The larger ones among them had had about 50 to 65 starts on PET-MAD, where later ones have 112."], "formation_energy_eV": {"reaction": "2 CH4(g) → C2* + 4 H2(g)", "rev-vdW-DF2": 2.85, "r²SCAN+rVV10": 3.24, "optB88-vdW": 2.73, "RPBE": 3.59, "range": "0.86 eV, 28% of their mean size (0.51 eV without RPBE)", "signs": "agree"}, "formation_energy_per_atom_eV": {"rev-vdW-DF2": 1.43, "r²SCAN+rVV10": 1.62, "optB88-vdW": 1.37, "RPBE": 1.79}, "in_rev-vdW-DF2": {"bonded": "C to 1 Al and 2 Ti (×2)", "bonds_to_the_slab_Å": {"C1–Al(s)": [1.9], "C1–Ti(s)": [2.34, 2.34], "C2–Al(s)": [1.9], "C2–Ti(s)": [2.34, 2.34]}, "own_bonds_Å": {"C1–C2": 1.28}, "bader_charge_e": -2.21, "bader_charges_e": {"C1": -1.1, "C2": -1.1}, "work_function_eV": {"clean": 4.29, "with_it": 4.27}, "d_band_centre_of_the_bonded_atoms_when_clean_eV": 1.13, "largest_move_of_a_slab_atom_Å": 0.52, "wavenumbers_cm-1": "212 289 303 347 601 1712", "poses_and_their_eV_above_it_on_the_structures_mesh": [["C to 1 Al and 2 Ti (×2)", 0.0], ["C to 2 Al and 2 Ti; C to 2 Al and 1 Ti", 0.14]], "structure_Å": "C1 0.00 0.00 0.55; C2 1.28 0.01 0.55; Ti(s) 0.66 -1.35 -1.24; Ti(s) 0.63 1.36 -1.25; Al(s) -1.87 0.01 0.21; Al(s) 3.15 0.00 0.21"}, "run_times": ["a search for a fragment's poses with the learned potential PET-MAD (86 atoms): 253 s on 16 vCPUs (Intel Xeon).", "relaxations with a learned potential, and not DFT (86 atoms): 5 s on one shared H100.", "rev-vdW-DF2 relaxation of a slab, 3 runs (84 to 86 atoms): 24 to 62 s each on 16 vCPUs (AMD EPYC).", "rev-vdW-DF2 single point on a slab, with a search for lower electronic states, 3 runs (84 to 86 atoms): 16 to 269 s each on 16 vCPUs (AMD EPYC).", "r²SCAN+rVV10 single point on a slab, with a search for lower electronic states, 2 runs (84 to 86 atoms): 80 to 127 s each on 16 vCPUs (AMD EPYC).", "optB88-vdW single point on a slab, with a search for lower electronic states, 2 runs (84 to 86 atoms): 35 to 59 s each on 16 vCPUs (AMD EPYC).", "RPBE single point on a slab, with a search for lower electronic states, 2 runs (84 to 86 atoms): 23 to 35 s each on 16 vCPUs (AMD EPYC).", "rev-vdW-DF2 force constants of an adsorbate by finite differences in the DFT code (86 atoms): 177 s on 16 vCPUs (AMD EPYC)."]}